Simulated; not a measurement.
{"formula": "AgInW2O8", "space_group": "P2/c", "property": "point defect", "of": {"defect": "In on Ag's site"}, "method": {"name": "r²SCAN supercell at one k-point, searched from several starting structures in PBEsol, relaxed in VASP, given its energies by single points in our DFT code, corrected for its size, and set against HSE06's band edges", "program": "VASP 6.6.1 for the supercells' structures, with our DFT code for their energies, our DFT code for the band edges and the permittivity, and pydefect 0.10.1 for the correction", "known_error": "This sort of defect wasn't checked systematically, but donors' levels deeper than 0.1 eV were 0.4 eV from measured ones on average, and anion vacancies' 0.6 eV; formation energies were 0.5 eV off for Schottky and Frenkel pairs, nearly all in halides, and a like calculation of neutral oxygen vacancies was 0.8 eV off. All those tests but the oxygen vacancies' had VASP's energies for the supercells, and not our DFT code's. The cells weren't relaxed again in our DFT code, which would usually change the energies only slightly. A capture's relaxation and emission peak are more sensitive to that."}, "notes": ["Charges from +2 to 0 were calculated, in a supercell of 96 atoms whose images lie 11.6 Å apart. There, at one mean-value k-point, away from Γ, VASP relaxed eleven defect structures with PBEsol, and then, with r²SCAN, the best at each charge that the defect held. A relaxation stops, often at its first step in the second functional, once it is predicted to gain under 4 meV more in the first or 8 meV in the second, and that gain is counted. One that runs out of steps may have up to 50 meV left. The size correction (after Kumagai and Oba) uses a static permittivity of 11.0 to 17.4 by axis.", "Only the nearest neighbours are listed, so longer bonds may be left out. In such a compound of W, HSE06's gap may be too wide as well as too narrow, and the levels' depths err with it. The edges' error also passes into the formation energies of charged states, and of those with a shallow or localised carrier.", "The remaining notes are on the crystal's structure and ground state.", "r²SCAN puts Cu's and Ag's filled d levels too high, so such a compound's gap is typically 0.8 to 1.5 eV too narrow, and can close."], "caution": "Some of these results are doubtful; see the notes after them.", "structure": {"cell": {"a": 10.271, "b": 5.84, "c": 5.039, "beta": 90.84}, "sites": [["Ag", "2e", 0, 0.186, 0.25], ["In", "2f", 0.5, 0.1858, 0.25], ["W", "4g", 0.2597, 0.3223, 0.7549], ["O", "4g", 0.1476, 0.1319, 0.6197], ["O", "4g", 0.1714, 0.4051, 0.0622], ["O", "4g", 0.369, 0.3961, 0.4514], ["O", "4g", 0.3847, 0.1234, 0.8963]], "relaxed_in": "r²SCAN", "starting_structure": "a calculated one from the Materials Project"}, "values": {"host_band_gap_eV": 3.52, "stable_charges": [2, 0], "further_charges_may_be_stable": true, "transition_levels": [{"charges": "+2/0", "above_valence_band_eV": 2.57, "below_conduction_band_eV": 0.95}], "formation_energy_with_fermi_level_at_valence_band_top_eV": {"+2": -2.81, "+1": -0.21, "0": 2.33}, "formation_energy_with_fermi_level_in_mid_gap_eV": 0.71, "growth_for_these_energies": {"favours_the_defect": "most", "chemical_potentials_from_elements_at_0_K_eV": {"In": -2.76, "Ag": 0.0}, "in_equilibrium_with": ["elemental Ag", "solid WO₃ from the Materials Project", "solid In₂WO₆ (structure by analogy)"]}, "opposite_growth": {"chemical_potentials_from_elements_at_0_K_eV": {"In": -3.06, "Ag": 0.0}, "in_equilibrium_with": ["elemental Ag", "O₂ gas at 1000 K and 1 bar", "solid WO₃ from the Materials Project"], "adds_to_formation_energy_eV": 0.3}, "capture_of_a_carrier": {"charge_before": 0, "captures": "hole", "zero_phonon_line_eV": 2.54, "relaxation_energy_eV": 0.61, "mean_phonon_energy_meV": 52, "huang_rhys_factor": null, "classical_barrier_to_nonradiative_capture_eV": null, "emission_peak_if_radiative_eV": 1.92, "emission_width_at_300_K_eV": 0.48}}, "ground_state": {"method": "r²SCAN", "program": "our DFT code", "energy_above_hull_meV_per_atom": 0, "magnetic_order": "none"}, "notes_on_the_results": {"notes": ["Aligned by the mean electrostatic potential, HSE06's valence-band top lies 0.81 eV below r²SCAN's, and its conduction-band bottom 0.39 eV above r²SCAN's, whose gap is 2.32 eV with the supercell's settings. These values leave out spin–orbit coupling, which narrows the ground state's gap by 0.08 eV. Unless it is said below, a deep level stays put while those edges move, so its depth changes by that edge's shift.", "The formation energies and levels are from single points in our DFT code with r²SCAN, at the same k-point, on the structures that VASP relaxed: the perfect cell's and the defect's at charges of +2, +1 and 0. The elements' energies are our DFT code's too, as the chemical potentials are. The structures, the spins, the orbitals that decide which states count and the relaxation that follows a capture are VASP's. So are r²SCAN's own gap and band edges above, and the energy by which the perfect crystal traps a carrier, which therefore compares only roughly with the energies here.", "The level (+2/0) takes more than one electron at once, but there the charge +1 lies 0.03 eV higher, so near that a negative U isn't shown.", "At a charge of +2, it has 6 O at 2.20 to 2.28 Å, where Ag had 6 O at 2.38 to 2.49 Å. At a charge of 0, it has 6 O at 2.39 to 2.51 Å, where Ag had 6 O at 2.38 to 2.49 Å.", "At a charge of 0 the defect can capture a hole from the valence-band top, which frees 2.54 eV. The atoms then move, by 2.8 amu^½ Å in mass-weighted distance, and give 0.61 eV to phonons, so the emission peaks at 1.92 eV. Of that relaxation, 0.23 eV is the correction for the cell's size, mostly for the ions' polarisation beyond it. The motion and its forces are only those within the cell. By the forces that set off that motion, the phonons' mean energy is 52 meV. That makes the band 0.42 eV wide at half its height in the cold, and 0.48 eV at 300 K. The classical barrier to capture and the Huang–Rhys factor are too sensitive to the small forces that were left on the initial structure to be given. Any error in HSE06's gap passes into these energies. This capture is at the level (+1/0), 2.54 eV above the valence-band top and 0.98 eV below the conduction-band bottom. That isn't among the levels above, since the state at a charge of +1 misses being stable by 0.03 eV where it comes nearest. In that state, with one unpaired electron and 31% of the atoms' spin on one In, it has 6 O at 2.31 to 2.37 Å, where Ag had 6 O at 2.38 to 2.49 Å. Stiff modes rule the phonons' mean energy, so a Huang–Rhys factor made from it would be a lower bound. The hole is taken from its band's edge, though by this method it first traps itself in this crystal, by 0.45 eV, which would lower the zero-phonon line by as much. In our tests in GaN, this method's emission peaks were 0.15 to 0.9 eV too low.", "No run was made at a negative charge, since the search stops where PBEsol shows no level of the defect's own for more electrons, so such a state isn't ruled out.", "O₂ is taken as no richer than at 1000 K and 1 bar, and all else is at 0 K. With the Fermi level less than 1.41 eV above the valence-band top its energy is below zero, so it would form until it had pushed the Fermi level back.", "Another form of this crystal is 3 meV per atom lower, so this one may be unstable to a distortion that this supercell can't hold."]}, "run_times": {"this_property": ["Our DFT code, r²SCAN single point (24 atoms, 36 k-points): 15 s on 4 vCPUs (AMD EPYC).", "Our DFT code, HSE06 single point with band energies (24 atoms, 36 k-points, bands at 6 k-points): 3.8 min on 16 vCPUs (AMD EPYC).", "Our DFT code, r²SCAN single point with band energies (24 atoms, 64 k-points, bands at 4 k-points): 21 s on 4 vCPUs (AMD EPYC).", "Our DFT code, r²SCAN DFPT Γ-point phonons, permittivity and Born charges with their ground state (24 atoms, 48 k-points, further k-points of its own for the field's response): 87 s on 16 vCPUs (AMD EPYC).", "pydefect, finite-size charge corrections, 10 runs: 2 to 3 s each on 4 vCPUs, summing to 22 s.", "Our DFT code, r²SCAN single point, 4 runs (96 atoms, 1 k-point): from 63 s to 3.0 min (spin-polarised, charged cell) on 4 vCPUs (Intel Xeon), summing to 7.3 min.", "Its runs, timed or not, include those on the perfect crystal, and any on an element, but not those behind its hull of competing phases."]}}